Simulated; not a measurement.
{"formula": "K2NiZr2F12·6H2O", "space_group": "P2_1/c", "property": "magnetic ordering temperature, exchange couplings and magnons", "method": {"name": "r²SCAN+U (U = 2.4 eV on Ni) fit to collinear orders' energies, with a classical Monte Carlo", "program": "The DFT code and UppASD 6.0.2", "known_error": "On oxides and fluorides with a U it was mostly too low, and came within a quarter of the measured ordering temperature for 7 of 9 in our first test but only 1 of 11 in a second, where it gave 0.1 to 2 times the measured one, and it was far too high for a ferromagnetic iodide."}, "notes": ["These values belong to the calculated collinear order, which may well not be the real one, and another order would have others.", "The couplings are from the energies of collinear orders, with the relaxed crystal held. 10 runs were made, in cells of up to 140 atoms. The k-meshes have 8 to 16 points.", "The model leaves out anisotropy, which can hold a collinear order against a small gain.", "The Curie–Weiss temperature is much rougher than an ordering temperature, and can have the wrong sign where couplings compete.", "A coupling's neighbours are the number of such pairs that an atom of its first site has, on average.", "With the same couplings, quantum spins S would have mean-field and Curie–Weiss temperatures (S + 1)/S times as large as these classical ones.", "With a U the couplings and magnons may still be too strong. Classical spins order too low, which can hide that in the temperature.", "The remaining notes are on the crystal's structure and ground state.", "In our tests on five chlorides and bromides, the gap in r²SCAN with a U was up to 1.5 eV too narrow. We have tested no fluoride, whose gap may be several eV too narrow.", "r²SCAN+U can choose the wrong magnetic order, or give one to a crystal that really has none."], "caution": "Some of these results are doubtful; see the notes after them.", "values": {"curie_temperature_K": null, "mean_field_temperature_K": null, "curie_weiss_temperature_K": -0.34, "model_keeps_the_order": false, "magnon_bandwidth_meV": null, "mean_spins_with_what_they_induce_μB": {"Ni": 2.0}, "chief_couplings": [{"pair": "Ni–Ni", "distance_Å": 6.55, "neighbours": 2, "J_meV": -0.04}, {"pair": "Ni–Ni", "distance_Å": 8.14, "neighbours": 4, "J_meV": 0.0}, {"pair": "Ni–Ni", "distance_Å": 8.68, "neighbours": 4, "J_meV": 0.0}]}, "structure": {"cell": {"a": 6.549, "b": 9.956, "c": 12.871, "beta": 113.65}, "sites": [["K", "4e", 0.3805, 0.2202, 0.4154], ["Ni", "2a", 0, 0, 0], ["Zr", "4e", 0.1879, 0.0147, 0.6479], ["O", "4e", 0.0841, 0.6172, 0.644], ["O", "4e", 0.1827, 0.6262, 0.4402], ["O", "4e", 0.2829, 0.1152, 0.0717], ["H", "4e", 0.0818, 0.6938, 0.3907], ["H", "4e", 0.1147, 0.5695, 0.7148], ["H", "4e", 0.1916, 0.6906, 0.66], ["H", "4e", 0.2375, 0.5734, 0.3926], ["H", "4e", 0.2672, 0.1814, 0.1242], ["H", "4e", 0.4141, 0.0613, 0.1167], ["F", "4e", 0.0324, 0.6166, 0.0054], ["F", "4e", 0.0782, 0.0328, 0.3176], ["F", "4e", 0.1568, 0.2126, 0.6901], ["F", "4e", 0.3489, 0.665, 0.1936], ["F", "4e", 0.3589, 0.0277, 0.8238], ["F", "4e", 0.4278, 0.0699, 0.6002]], "relaxed_in": "r²SCAN+U (U = 2.4 eV on Ni)", "starting_structure": "a measured one from the Crystallography Open Database"}, "ground_state": {"method": "r²SCAN+U", "program": "dft", "energy_above_hull_meV_per_atom": 0, "magnetic_order": "ferromagnetic", "kind_of_order_is_decided_in_this_method": false}, "notes_on_the_results": {"notes": ["They are fitted to E = −Σ J e·e over pairs of unit vectors, so a positive J favours parallel spins. There are 3 couplings, out to 8.7 Å, which take in those of longer bonds. The fit misses the energies by 0.00 meV per spin, where those energies span 0.09 meV per spin. One of the orders lies 0.09 meV per spin below the calculated order.", "All of one atom's couplings add up to: Ni −0.09 meV.", "Cooled in UppASD, the model ends in another collinear order, 0.09 meV per spin below this order. In that state the Ni–Ni pairs at 6.55 Å that are parallel in this order have a mean cosine of −1.00, and the Ni–Ni pairs at 8.14 Å that are parallel in this order have a mean cosine of −1.00.", "In a classical Monte Carlo (UppASD) the cooled state orders at 0.11 K, against 0.34 K in mean field. Since that state isn't the collinear order that was calculated, neither of its temperatures is given as a value.", "The remaining notes are on the crystal's structure and ground state.", "The magnetic order is undecided, since the lowest states are too close to rank with confidence."]}, "run_times": {"this_property": ["r²SCAN+U single point, 10 runs (spin-polarised): from 23 s (70 atoms, 16 k-points) to 64 s (140 atoms, 8 k-points) on 16 vCPUs (AMD EPYC), summing to 7.5 min.", "UppASD, classical Heisenberg Monte Carlo temperature scan with the model's ground state (2 spins and 10 couplings per cell, supercells of some thousands of spins): 30 s on 16 vCPUs (AMD EPYC).", "Together these used 2.1 vCPU-hours."]}}